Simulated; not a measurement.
{"formula": "KAgMgF4", "space_group": "I4mm", "property": "effective masses", "method": {"name": "r²SCAN without spin–orbit coupling or phonons, as the bare bands' conductivity masses, averaged over each edge's carriers at 300 K", "program": "The DFT code and BoltzTraP2 26.3.1", "known_error": "We have no test on bands as narrow as its holes', whose masses depend strongly on the functional, and whose real carriers often hop as small polarons, while in our tests the electrons' masses of 12 semiconductors were 8% off HSE06's."}, "notes": ["A carrier's mass is the harmonic mean over directions.", "The distance to the next band is the least at one k-point, among the states within 0.1 eV of the edge.", "Values are capped at 50 mₑ. A heavier mass is only rough, and the interpolation's noise can make it far too light.", "Coordinates of k are in the reciprocal axes of the conventional cell.", "The remaining notes are on the crystal's structure and ground state.", "r²SCAN puts Cu's and Ag's filled d levels too high, so such a compound's gap is typically 1 to 2 eV too narrow, and can close."], "structure": {"cell": {"a": 3.905, "c": 12.703}, "sites": [["K", "2a", 0, 0, 0], ["Ag", "2a", 0, 0, 0.3003], ["Mg", "2a", 0, 0, 0.6513], ["F", "2a", 0, 0, 0.4904], ["F", "2a", 0, 0, 0.8052], ["F", "4b", 0, 0.5, 0.151]], "relaxed_in": "r²SCAN", "starting_structure": "a calculated one from the Alexandria database"}, "values": {"electron_mass_mₑ": 0.64, "electron_masses_by_direction_mₑ": {"in the ab plane": 0.6, "along c": 0.72}, "electron_density_of_states_mass_mₑ": 0.63, "effective_density_of_conduction_states_at_300_K_per_cm3": 1.2e+19, "conduction_bottom_at": "Γ", "distance_to_the_next_conduction_band_eV": 4.88, "hole_mass_mₑ": 4.5, "hole_masses_by_direction_mₑ": {"in the ab plane": 3.0, "along c": "over 50"}, "hole_density_of_states_mass_mₑ": 18, "effective_density_of_valence_states_at_300_K_per_cm3": 1.9e+21, "valence_top_at": "zone-boundary point k = (0.5, 0, 0.5)", "distance_to_the_next_valence_band_eV": 0.01}, "ground_state": {"method": "r²SCAN", "program": "dft", "energy_above_hull_meV_per_atom": 58, "magnetic_order": "none"}, "notes_on_the_results": {"notes": ["Holes, whose edge lies at the zone-boundary point k = (0.5, 0, 0.5): 3.01 mₑ in the ab plane and 430 along c, with a harmonic mean of 4.49. Their density-of-states mass, with all bands and valleys, is 17.9 mₑ. At the edge's own wavevector, the next band lies 0.04 eV lower. Among the states within 0.1 eV of the edge, that vertical distance falls to about 0.01 eV."]}, "run_times": {"this_property": ["r²SCAN single point with band energies, 7 runs (7 atoms, 100 k-points): from 6 s (bands at 1 k-point) to 34 s (bands at 320 k-points) on 4 vCPUs (Intel Xeon), summing to 2.1 min.", "BoltzTraP2, band interpolation and Boltzmann transport (7 atoms, 4 bands, 590 irreducible k-points): 27 s on 4 vCPUs (AMD EPYC).", "Together these used 10 vCPU-minutes."]}}